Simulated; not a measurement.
{"series": "Knocking atoms off bare TiN(100), then modified (N replaced by O: 1 in the cell, or 1.4 per nm²), along the normal", "what_changes": "the kicked atoms", "about": "These values are gathered from the members' own records, and the series may have further members that aren't given here. A pair of members is compared in the methods that have both. The methods disagree on it if two put it in opposite orders, each by more than any stated margin, and it's otherwise too close to tell if one is within that margin. Signs are counted likewise. A percentage is null where the mean size is within the margin. Agreement between methods doesn't show that they're right.", "quantities": [{"quantity": "the least kick that takes it off, in eV", "methods_and_checks": ["Molecular dynamics in r²SCAN in VASP, on few k-points, with each threshold found to within 3%. Where surfaces are compared, each has one site, chosen for its few bonds to the host, and beside a foreign atom if any is. It needn't be the easiest site. A group's atoms all get the same velocity, and the threshold for a recoil of just one of them could be quite different. A sample was searched again in other functionals. Three thresholds in r²SCAN were checked against electron-beam damage. A threshold's largest part is the energy to free an atom, which was checked by 24 elements' cohesive energies, without zero-point or spin–orbit terms. In r²SCAN those are a mean of 0.36 eV (6%) off, and the differences between elements 0.51 eV (25%), of which 94% have the right sign. The three thresholds meet the marks that were set beforehand, and those differences miss theirs, of 20%. Neither check has a surface of this sort, so it's unchecked."], "members": [{"member": "O from atom 63, with 5 bonds to Ti", "r²SCAN": 8.92, "PBEsol": 9.05, "RPBE": 8.14}, {"member": "Ti from atom 50, with 5 bonds to N and O", "r²SCAN": 8.62}, {"member": "TiO from atom 50, with 8 bonds to N and Ti", "r²SCAN": 10.7}]}, {"quantity": "the frozen removal energy, in eV", "methods_and_checks": ["In VASP, on few k-points. The energy to take the kicked atoms far away with every atom frozen, theirs and the slab's, as single points on the r²SCAN structure. The slab and the free atoms are each neutral, and each the lowest that a few starting spins led to. The other methods start from r²SCAN's electronic states, and only rVV10 has long-range dispersion. Nothing relaxes, so it's more than a desorption energy. It can't be measured."], "members": [{"member": "O from atom 63, with 5 bonds to Ti", "r²SCAN": 7.98, "r²SCAN+rVV10": 8.1, "PBEsol": 8.3, "RPBE": 7.25}, {"member": "Ti from atom 50, with 5 bonds to N and O", "r²SCAN": 8.79, "r²SCAN+rVV10": 9.1, "PBEsol": 10.27, "RPBE": 8.35}, {"member": "TiO from atom 50, with 8 bonds to N and Ti", "r²SCAN": 12.49, "r²SCAN+rVV10": 12.9, "PBEsol": 13.26, "RPBE": 10.86}], "agreement": {"margin": 0.1, "all methods": {"on_each_member's_sign": {"agree": 3, "disagree": 0}, "on_each_pair's_order": {"agree": 3, "disagree": 0}}, "r²SCAN+rVV10 against r²SCAN": {"on_each_member's_sign": {"agree": 3, "disagree": 0}, "on_each_pair's_order": {"agree": 3, "disagree": 0}, "mean_difference": 0.28, "mean_absolute_difference_as_percent_of_the_mean_size": 2.9, "mean_absolute_difference_in_changes_between_members_as_percent_of_their_mean_size": 6.4}, "PBEsol against r²SCAN": {"on_each_member's_sign": {"agree": 3, "disagree": 0}, "on_each_pair's_order": {"agree": 3, "disagree": 0}, "mean_difference": 0.857, "mean_absolute_difference_as_percent_of_the_mean_size": 8.8, "mean_absolute_difference_in_changes_between_members_as_percent_of_their_mean_size": 25.7}, "RPBE against r²SCAN": {"on_each_member's_sign": {"agree": 3, "disagree": 0}, "on_each_pair's_order": {"agree": 3, "disagree": 0}, "mean_difference": -0.933, "mean_absolute_difference_as_percent_of_the_mean_size": 9.6, "mean_absolute_difference_in_changes_between_members_as_percent_of_their_mean_size": 26.4}}}]}